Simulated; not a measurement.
{"title": "A matched pair for the selective deposition of Ru: Ru(C₆H₆)(chd), with BuSH as the inhibitor, on Ru(0001) and on SiOCH", "precursor": "Ru(C₆H₆)(chd) [(benzene)(1,3-cyclohexadiene)ruthenium]", "inhibitor": "BuSH [butanethiol]", "co-reactant": "H₂ [hydrogen]", "series": ["Selective deposition: each precursor, after BuSH [butanethiol], on two surfaces. The first is bare Ru(0001), and the second is methylated amorphous SiO₂ (a model of SiOCH), with 2.8 Si–CH₃ and 1.4 OH per nm²", "Selective deposition: Ru(C₆H₆)(chd) [(benzene)(1,3-cyclohexadiene)ruthenium], after each inhibitor, on two surfaces. The first is bare Ru(0001), and the second is methylated amorphous SiO₂ (a model of SiOCH), with 2.8 Si–CH₃ and 1.4 OH per nm²"], "method": "Plane-wave PAW DFT, on periodic slabs. Learned potentials quenched any glass and proposed the poses and paths, and r²SCAN+rVV10 refined the lowest, so it gives the structures, bond lengths and charges. The other functionals' energies are single points on those structures, with hybrids only where the slab has a gap. A lower pose or path may exist, and only a few sorts of first reaction were searched. On a layer those were up to three sorts at what is left of the surface, and one attack on the inhibitor.", "known_errors": "Such calculations failed our test of whether they predict a measured selectivity. A kinetic rule, which we fixed beforehand, turned their energies into a call of growth on one surface, on the other, or with no selectivity. It was right for 22 of 50 published cases (44%), where always saying “no selectivity” is right for 25. Of the 25 selective cases it got 6 and had 3 backwards, and it called 9 of the other 25 selective. Where all the functionals agreed it was right for 19 of 38. On 24 further cases it got 11, as does that same guess. This tests the slabs, the energies and that rule together, and says nothing of any one energy's accuracy. The simpler comparisons of rates that are given here weren't tested themselves, and neither they nor the methods' agreement should be read as a forecast of whether or where a film grows. Each surface is one small, ideal patch, which is taken to stay as it is. A rate is that of the most reactive site that was found, however scarce, so a face with few such sites can seem as reactive as one with many. Steps, grain boundaries, dirt, later reactions, the precursor's decomposition in the gas and the growth of nuclei are left out, so a ratio of first steps' rates isn't a film's selectivity. This method's transition states missed our check against measurements: r²SCAN+rVV10 put 18 of 19, mostly of small molecules on silicon and metals, lower against the gas than experiments do, and was off by 0.38 eV on average (76% of their mean size, or 3.7 decades in a rate at 250 °C), and rev-vdW-DF2 by 0.30 eV (59%). A second check judged r²SCAN+rVV10's mean errors by pass marks that we fixed beforehand. Its measurements are mostly of small molecules, and its desorptions mostly of weakly bound ones, near 200 K. The 55 free-energy barriers to desorption from metals were 22% off, mostly too high, which passes, but is no better than guessing one value for all (rev-vdW-DF2 was 30% off, mostly too low, and misses). Without Au and Ag r²SCAN+rVV10's error is 32%, which would miss. The 31 on bare oxides and graphite were 18% off, which passes (rev-vdW-DF2 was 29% off, and misses). The 20 prefactors of desorption were 1.5 decades off, mostly too high, which only just passes, but is no better than guessing one value for all. The 16 free-energy barriers to a first reaction on metals were 26% off, mostly too low, which misses (rev-vdW-DF2 was 26% off, mostly too low, and misses). The 14 free-energy barriers to a layer's decomposition on metals were 51% off, mostly too high, which misses, and is no better than guessing one value for all (rev-vdW-DF2 was 50% off, and misses). The worst was four times too high, in a perfect layer that left its fragments no free site, and 3 more layers gave no value. The 10 chances that a precursor reacts at a collision were 4.2 decades off, too high in 8, which misses, and is no better than guessing one value for all (rev-vdW-DF2 was 4.0 decades off, too high in 8, and misses). About half of those references are our estimates from the dose that saturates a face, whereas the calculation is for its best site. The 12 chances that H₂ or CH₄ reacts at a collision with a metal were 1.6 decades off, too high in 12, which passes (rev-vdW-DF2 was 1.0 decades off, too high in 10, and passes). The 43 full layers' densities were 27% off, which misses. On metals the outcome was right for 42 of 43 molecules that react on heating, and 18 of 27 that leave whole, which misses. Another 5 of its slowest cases hadn't ended. No rate was checked for a precursor of Mo, Ru or Hf, on a native oxide, or for any precursor on a layer. The SiOCH slab may not be in its lowest form. ", "definitions": "Energies are electronic ones, in eV, with no zero-point term. A binding energy, a top and a reaction energy count from the surface and the molecule apart, and are negative where they lie lower. A reaction's top is its highest saddle, or what stands in for one, and its products may lie higher still. Its barrier is that top above the whole molecule's bound state, as it's given. No barrier was searched between that state and the gas or a path's start, so the desorption barrier is taken as the binding's size. A reaction's values are those of the site where its path was followed, and its product may lie lower at another. A table of the fastest reaction's rates takes each method's own fastest at each temperature. But on a layer each reaction's way in from the gas was followed too, and gives the top where it's the harder step. A layer's loss counts from the intact layer, with any co-reactant apart. It's that of one of the better-held molecules, so a weaker one may go sooner, and the last ones later. A method that has no value for it is given r²SCAN+rVV10's in the fates. Those and the uptakes are a freshly dosed layer's, before any co-reactant. A star marks what is bound to the surface, and ·H a molecule or ligand that has taken up a hydrogen.", "rates": {"about": "Rates are by transition-state theory, from each named method's energies on r²SCAN+rVV10's structures, with a value for each temperature. The spread is the range of the methods' logarithms. rev-vdW-DF2 and optB88-vdW are close kin, so their agreement shows little. Gases are ideal, with their translation, rigid rotation, symmetry number and spin. Calculated vibrations are r²SCAN+rVV10's harmonic ones, of the whole molecule and of the surface's light atoms that it engages. A small imaginary one counts as real, and any under 50 cm⁻¹ is raised to that. Estimated vibrations come from a rule of ours, which turns a gas's rigid motions into soft vibrations and is fitted to calculated ones, so their prefactors are only typical ones. On 919 calculated states, most of them outside that fit, it misses the free energy's thermal part by 12% on average (about 13-fold in a rate at 280 °C), and by far more with bulky ligands, so it's shifted to match a like calculated state where there is one. For a bulky precursor that is bonded or reacting on an insulator's layer, that shift instead comes from fits of ours to how tightly its structure is held, made on about 4,000 calculated states. With each face left out in turn, they miss those states' thermal part by 5% on average (about threefold in a rate at 250 °C). They're less sure in the most crowded states, and at a top that is no saddle. On a conductor's layer the same fits are used, and are less sure, since they were made on insulators. They're corrected there by half of their mean miss on the clean face, for that precursor or else for others. Every site is taken to cover 0.2 nm², to match the calculated one, to ignore its neighbours and to trap each molecule that strikes it while it's empty. Desorption follows from that by detailed balance. “At once” marks a constant over kT/h, about 10¹³ s⁻¹, where this theory fails and no spread is given. A reaction's rate is how fast an unreacted site is converted for good, if that were its only reaction. A product can fall back until its by-product leaves, or until a further step uses it up, which is assumed to take a second. Only the time that a site spends unreacted is counted, so a rate can exceed that step's. A layer's group that leaves as a molecule counts as lost only once it's in the gas. An H atom that splits off an arriving molecule on a metal is assumed not to return. The rate includes the wait for a molecule, so it can't exceed the collisions, and methods that all reach that limit may still differ on the barrier. Tunnelling, other conformers and a weakly bound molecule's free gliding are left out, so the spread isn't the whole error. These are single steps on an ideal face, and not rates of growth.", "celsius": [150, 250, 350], "pressures_Pa": {"precursor": 10, "inhibitor": 100, "co-reactant": 100}}, "surfaces": {"Ru(0001)": {"is": "bare Ru(0001)", "work_function_eV": {"r²SCAN+rVV10": 5.15}}, "SiOCH": {"is": "methylated amorphous SiO₂ (a model of SiOCH), with 2.8 Si–CH₃ and 1.4 OH per nm²", "note": "This is one patch of 1.5 nm² of one glass, whose sites differ from each other and from other patches'. It has strained small rings, and hollows about 5 Å deep. Its methyls are all on top, where a real low-k film also has them inside, and often pores.", "slab's_band_edges_from_the_vacuum_eV": {"r²SCAN+rVV10": {"highest_filled": -7.73, "lowest_empty": -1.43}, "HSE06-D3(BJ)": {"highest_filled": -8.57, "lowest_empty": -1.24}}}}, "precursor_on_the_clean_surfaces": {"Ru(0001)": {"cell": "1.01 nm², 64 atoms before the gas, 3×3 k-points and 510 eV", "doubts": ["Some of these results are doubtful; see the notes after them."], "whole_molecule": {"shortest_distances_Å": {"its Ru to the face's Ru": 2.24, "its C to the face's Ru": 2.18}, "its_most_stretched_bond": "Ru–C, by 113%", "bader_charge_of_the_bound_molecule_e": -0.78, "binding_energy_eV": {"r²SCAN+rVV10": -4.02, "rev-vdW-DF2": -3.43, "optB88-vdW": -3.23, "spread": "0.79 eV (20%)"}, "vibrations": "calculated", "desorption": {"log10_prefactor_per_second_at_250_C": 19.8, "log10_rate_constant_per_second": {"r²SCAN+rVV10": [-29.0, -19.7, -13.3], "rev-vdW-DF2": [-21.9, -13.9, -8.5], "optB88-vdW": [-19.6, -12.0, -6.9], "spread": [9.4, 7.7, 6.4]}}}, "fastest_reaction_by_r²SCAN+rVV10_at_250_C": {"equation": "Ru(C₆H₆)(chd) → C₁₂H₁₃Ru* + H*, by C–H scission", "doubts": ["Its top is the highest structure on the lowest way through all that DFT's search calculated, and may be no true saddle.", "Some of these results are doubtful; see the notes after them."], "sort": "scission of one of its C–H bonds", "lengths_at_its_top_Å": {"C–H, parting": 1.62}, "bader_charge_of_the_gas's_atoms_at_its_end_e": -1.18, "reaction_energy_eV": {"r²SCAN+rVV10": -4.11, "rev-vdW-DF2": -3.49, "optB88-vdW": -3.22, "spread": "0.89 eV (22%)"}, "vibrations": "calculated", "log10_prefactor_per_second_at_250_C": 13.5, "notes_on_the_results": {"doubts": ["An approximate top stands in for its transition state, so its rate is rough. By r²SCAN+rVV10 at 250 °C its H could return within a second, so its rate holds only if that H is carried off.", "On its path the molecule comes near its periodic image, so the values include that contact."]}}, "other_reactions": [{"equation": "Ru(C₆H₆)(chd) → Ru(chd)* + C₆H₆*", "doubts": ["Some of these results are doubtful; see the notes after them."], "r²SCAN+rVV10": {"reaction_energy_eV": -4.12}, "notes_on_the_results": {"doubts": ["At 250 °C its product mostly falls back.", "One of its bonds parts where no saddle was located, so its saddle is that of another stage.", "On its path the molecule comes near its periodic image, so the values include that contact."]}}], "notes_on_the_results": {"doubts": ["The bound molecule comes within 2.1 Å of its periodic image, so its energy includes that contact.", "The bound molecule has a bond far longer than in the gas (Ru–C, by 113%), so it's only loosely called whole. Its binding, and the barriers that count from it, are those of a molecule that has already opened or partly come apart."]}}}, "inhibitor_on_the_clean_surfaces": {"Ru(0001)": {"cell": "1.01 nm², 64 atoms before the gas, 3×3 k-points and 510 eV", "whole_molecule": {"shortest_distances_Å": {"its S to the face's Ru": 2.3}, "bader_charge_of_the_bound_molecule_e": -0.01, "binding_energy_eV": {"r²SCAN+rVV10": -2.08, "rev-vdW-DF2": -1.77, "optB88-vdW": -1.71, "spread": "0.37 eV (18%)"}, "vibrations": "calculated", "desorption": {"log10_prefactor_per_second_at_250_C": 18.3, "log10_rate_constant_per_second": {"r²SCAN+rVV10": [-5.8, -1.2, 1.9], "rev-vdW-DF2": [-2.1, 1.8, 4.5], "optB88-vdW": [-1.4, 2.4, 4.9], "spread": [4.4, 3.6, 3.0]}}}, "fastest_reaction_by_r²SCAN+rVV10_at_250_C": {"equation": "BuSH → SBu* + H*, by S–H scission", "sort": "scission of its S–H bond", "lengths_at_its_top_Å": {"S–H, parting": 1.4}, "bader_charge_of_the_gas's_atoms_at_its_end_e": -0.54, "reaction_energy_eV": {"r²SCAN+rVV10": -3.55, "rev-vdW-DF2": -3.14, "optB88-vdW": -3.02, "spread": "0.53 eV (15%)"}, "vibrations": "calculated", "log10_prefactor_per_second_at_250_C": 12.3}, "other_reactions": [{"equation": "BuSH → C₄H₉S* + H*, by C–H scission", "doubts": ["Some of these results are doubtful; see the notes after them."], "r²SCAN+rVV10": {"reaction_energy_eV": -2.51}, "notes_on_the_results": {"doubts": ["Its reaction energy is that of a lower form of the product, to which no way was calculated."]}}]}, "SiOCH": {"cell": "1.45 nm², 109 atoms before the gas, 1×1 k-points and 540 eV", "whole_molecule": {"shortest_distances_Å": {"its S to the face's H": 2.22, "its H to the face's O": 2.27}, "bader_charge_of_the_bound_molecule_e": 0.06, "binding_energy_eV": {"r²SCAN+rVV10": -0.76, "rev-vdW-DF2": -0.75, "optB88-vdW": -0.96, "HSE06-D3(BJ)": -0.87, "ωB97M-V": -0.77, "spread": "0.21 eV (28%)"}, "vibrations": "calculated", "desorption": {"log10_prefactor_per_second_at_250_C": 16.9, "log10_rate_constant_per_second": {"r²SCAN+rVV10": [9.3, 10.8, 11.7], "rev-vdW-DF2": [9.4, 10.8, 11.8], "optB88-vdW": [6.8, 8.8, 10.1], "HSE06-D3(BJ)": [7.9, 9.6, 10.8], "ωB97M-V": [9.1, 10.6, 11.6], "spread": [2.6, 2.0, 1.7]}}}, "fastest_reaction_by_r²SCAN+rVV10_at_250_C": {"equation": "OH* + BuSH → SBu* + H₂O", "sort": "condensation of its S–H with the face's O–H group", "lengths_at_its_top_Å": {"S–H, parting": 1.76, "Si–O, parting": 1.8, "H–O, forming": 1.11, "Si–S, forming": 2.4}, "reaction_energy_with_the_by_product_in_the_gas_eV": {"r²SCAN+rVV10": 0.29, "rev-vdW-DF2": 0.25, "optB88-vdW": 0.14, "HSE06-D3(BJ)": 0.13, "ωB97M-V": 0.24, "spread": "0.16 eV (55%)"}, "desorption_barrier_of_the_by_product_eV": {"r²SCAN+rVV10": 0.32, "rev-vdW-DF2": 0.26, "optB88-vdW": 0.31, "HSE06-D3(BJ)": 0.26, "ωB97M-V": 0.28, "spread": "0.06 eV (19%)"}, "vibrations": "calculated and estimated", "log10_prefactor_per_second_at_250_C": 11.5}, "other_reactions": [{"equation": "BuSH → SBu* + H*, by S–H scission, opening one of the face's Si–O bonds", "r²SCAN+rVV10": {"reaction_energy_eV": -0.4}, "notes_on_the_results": {"doubts": ["At 250 °C its product mostly falls back."]}}]}}, "inhibitor_layers": {"Ru(0001)": {"form": "a layer of C₄H₉S from BuSH, held by S–Ru bonds (BuSH → C₄H₉S* + ½ H₂)", "molecules_in_the_cell": 9, "molecules_per_nm2": 5.7, "height_Å": 7.7, "bonds_to_the_face": {"S–Ru": {"for_each_molecule": 2.8, "mean_Å": 2.37}}, "share_of_the_face_hidden_from_above": 0.99, "widest_opening_from_above_Å": 0.2, "widest_opening_with_one_missing_Å": 2.3, "energy_of_adding_the_first_eV": {"r²SCAN+rVV10": -2.93, "rev-vdW-DF2": -2.64, "optB88-vdW": -2.6, "spread": "0.33 eV (11%)"}, "loss_by_heat": {"equation": "C₄H₉S* → C₄H₉* + S*", "doubts": ["Some of these results are doubtful; see the notes after them."], "reaction_energy_eV": {"r²SCAN+rVV10": 0.16, "rev-vdW-DF2": 0.11, "optB88-vdW": 0.09, "spread": "0.07 eV (44%)"}, "vibrations": "calculated and estimated", "log10_rate_of_crossing_its_top_per_molecule_per_second": {"r²SCAN+rVV10": [4.7, 6.3, 7.4], "rev-vdW-DF2": [5.4, 6.8, 7.8], "optB88-vdW": [5.0, 6.5, 7.6], "spread": [0.7, 0.5, 0.4]}, "notes_on_the_results": {"doubts": ["By r²SCAN+rVV10 at 250 °C its product mostly falls back, so its rate of crossing is an upper limit on its decomposing by this path.", "In C₄H₉S* → C₄H₉* + S* nothing was followed to the gas. Its products were reached by no joined path, and may still lie far above their lowest places. So the molecule may decompose nearly as fast as it crosses that top.", "Its reaction energy is that of a lower form of the product, to which no way was calculated.", "The layer is crowded, in that its weakest molecule gains 1.0 eV less than a lone one in r²SCAN+rVV10. Any one molecule's loss can relieve that, so a fast loss may only thin the layer.", "Some states of C₄H₉S* → C₄H₈ + SH* were found at another of the layer's molecules than its first path, so the atoms that are listed for those may be a bystander's."]}}, "loss_by_H₂": {"equation": "C₄H₉S* + H₂ → BuSH + H*", "doubts": ["Some of these results are doubtful; see the notes after them."], "note": "In r²SCAN+rVV10 its top is crossed far faster than this, and the rate is set by the escape of what leaves.", "reaction_energy_with_the_by_product_adsorbed_eV": {"r²SCAN+rVV10": 0.46, "rev-vdW-DF2": 0.58, "optB88-vdW": 0.65, "spread": "0.19 eV (41%)"}, "reaction_energy_with_the_by_product_in_the_gas_eV": {"r²SCAN+rVV10": 1.57, "rev-vdW-DF2": 1.49, "optB88-vdW": 1.74, "spread": "0.25 eV (16%)"}, "vibrations": "calculated", "log10_rate_per_molecule_per_second": {"r²SCAN+rVV10": [-9.5, -5.2, -2.9], "rev-vdW-DF2": [-7.8, -4.5, -2.4], "optB88-vdW": [-10.8, -6.9, -4.3], "spread": [3.0, 2.4, 1.9]}, "notes_on_the_results": {"doubts": ["Another proposed path, which might be lower, came to nothing in DFT.", "A stretch of its way has no located saddle, and a higher one may lie there.", "Its saddle is very loose, or another motion's.", "This is of H₂'s binding. No bound state of the whole molecule was found.", "The layer is crowded, in that its weakest molecule gains 1.0 eV less than a lone one in r²SCAN+rVV10. Any one molecule's loss can relieve that, so a fast loss may only thin the layer."]}}}, "SiOCH": {"no_layer": "No layer was built, since by r²SCAN+rVV10 the whole molecule leaves within a second even at 100 °C, and no reaction that was found would leave a lasting product within an hour at 1 kPa and up to 400 °C."}}, "precursor_on_a_full_layer": {"Ru(0001)": {"note": "These take the layer as given, though r²SCAN+rVV10 doesn't show it to stay at 150 or 250 or 350 °C.", "whole_molecule": {"shortest_distances_Å": {"its H to an inhibitor's H": 2.21}, "height_of_its_Ru_above_the_undisturbed_layer's_highest_heavy_atom_Å": 3.3, "bader_charge_of_the_bound_molecule_e": 0.01, "binding_energy_eV": {"r²SCAN+rVV10": -0.56, "rev-vdW-DF2": -0.49, "optB88-vdW": -0.69, "spread": "0.20 eV (36%)"}, "vibrations": "estimated", "desorption": {"log10_rate_constant_per_second": {"r²SCAN+rVV10": [12.6, "at once", "at once"], "rev-vdW-DF2": ["at once", "at once", "at once"], "optB88-vdW": [11.0, 12.4, "at once"]}}}}}, "precursor_on_a_layer_with_one_molecule_missing": {"Ru(0001)": {"note": "These take the layer as given, though r²SCAN+rVV10 doesn't show it to stay at 150 or 250 or 350 °C.", "whole_molecule": {"shortest_distances_Å": {"its H to an inhibitor's H": 2.15}, "height_of_its_Ru_above_the_undisturbed_layer's_highest_heavy_atom_Å": 1.6, "bader_charge_of_the_bound_molecule_e": 0.01, "binding_energy_eV": {"r²SCAN+rVV10": -0.66, "rev-vdW-DF2": -0.55, "optB88-vdW": -0.85, "spread": "0.30 eV (45%)"}, "vibrations": "estimated", "desorption": {"log10_prefactor_per_second_at_250_C": 17.9, "log10_rate_constant_per_second": {"r²SCAN+rVV10": [11.4, 12.6, "at once"], "rev-vdW-DF2": [12.7, "at once", "at once"], "optB88-vdW": [9.2, 10.9, 12.0], "spread": [3.5, null, null]}}}, "fastest_reaction_by_r²SCAN+rVV10_at_250_C": {"equation": "Ru(C₆H₆)(chd) → C₁₂H₁₃Ru* + H*, by C–H scission", "doubts": ["Some of these results are doubtful; see the notes after them."], "sort": "scission of one of its C–H bonds", "lengths_at_its_top_Å": {"C–H, parting": 1.42}, "reaction_energy_eV": {"r²SCAN+rVV10": 0.01, "rev-vdW-DF2": 0.41, "optB88-vdW": 0.14, "spread": "0.40 eV"}, "vibrations": "estimated", "log10_prefactor_per_second_at_250_C": 10.3, "notes_on_the_results": {"doubts": ["By r²SCAN+rVV10 at 250 °C its H could return within a second, so its rate holds only if that H is carried off.", "Its saddle wasn't followed down to the reactants and the products."]}}}}, "comparison": {"about": "These are calculated steps on ideal slabs, and no forecast of whether or where a film grows, even where the methods agree. A rule that we built on such steps called 22 of 50 published cases of selective deposition rightly (44%), where always saying “no selectivity” gets 25. What follows comes from the same states as the rates above. The precursor's uptake is how often an empty site gains it for at least a second. Where the bound molecule stays that long, every collision is assumed to count, less any that a calculated saddle before that state turns back. Otherwise it's the collisions times the chance of its likeliest reaction that leaves its central atom there. It has a range where a product can fall back or carry that atom off, or where the whole molecule, if it ignored its neighbours, would fill most sites but leaves within a second, as the further step that uses that state up takes a second or no time. Where r²SCAN+rVV10 has a by-product leave within that second, its calculated exit is the further step, and gives no range. By our own criterion the inhibitor stays where a lone molecule takes the layer's form within 100 s at 100 Pa, and then can't return to the gas within a second. A form that loses an H to a metal, or an acidic one to a bare metallic nitride's N or a metal's adsorbed O (whose hop to the metal is assumed), stays instead unless it's over 0.2 eV uphill in free energy, with that H adsorbed or gone as H₂ at 0.1 Pa, and always where we lack the H's energy. The layer is then taken to be complete, unless heat removes one of its molecules, or takes one over the top of a scission on a metal (other than a β hydrogen's), within a second, which may only thin it, and the precursor then has no rate. Nor has it where a form that wouldn't last crosses such a top, or loses one of two fragments other than H, sooner than it returns to the gas. Otherwise, where no form stays the surface is taken to be clean, though a few molecules may still break there, and where only another form does, whose layer wasn't calculated, the precursor has no rate. A layer is full by our own cut-off on what a further molecule gains, and a missing molecule's site is as it was before the inhibitor came. Further bonds, cross-links and reactions of a molecule's leftover ligands are left out, and only a few sorts of loss were searched. A form that has given off a by-product is assumed not to return, though on a hydroxylated oxide it might, by taking a neighbouring OH's proton.", "the_inhibitor's_fate": {"Ru(0001)": {"r²SCAN+rVV10": ["thins or decomposes", "thins or decomposes", "thins or decomposes"], "rev-vdW-DF2": ["thins or decomposes", "thins or decomposes", "thins or decomposes"], "optB88-vdW": ["thins or decomposes", "thins or decomposes", "thins or decomposes"]}, "SiOCH": {"r²SCAN+rVV10": ["reacts too slowly to stay", "reacts too slowly to stay", "reacts too slowly to stay"], "rev-vdW-DF2": ["reacts too slowly to stay", "reacts too slowly to stay", "reacts too slowly to stay"], "optB88-vdW": ["reacts too slowly to stay", "reacts too slowly to stay", "reacts too slowly to stay"], "HSE06-D3(BJ)": ["reacts too slowly to stay", "reacts too slowly to stay", "reacts too slowly to stay"], "ωB97M-V": ["reacts too slowly to stay", "reacts too slowly to stay", "reacts too slowly to stay"]}}, "log10_of_the_precursor's_uptake_on_Ru(0001)_over_that_on_SiOCH": {"without the inhibitor": {"r²SCAN+rVV10": ["9.9 to 12.4", "9.2 to 13.8", "8.8 to 14.7"], "rev-vdW-DF2": ["11.1 to 14.4", "10.2 to 15.4", "9.6 to 16.1"], "optB88-vdW": ["7.2 to 10.0", "7.1 to 11.8", "6.9 to 13.1"], "spread": [4.4, 3.6, 3.0]}}, "at_250_C": {"the inhibitor": "By r²SCAN+rVV10, on Ru(0001) the inhibitor thins or decomposes, and on SiOCH it reacts too slowly to stay. On Ru(0001) heat breaks up a better-held molecule of the layer in very roughly 10^-6 s (C₄H₉S* → C₄H₉* + S*, +0.2 eV), though its fragments may rejoin. What that leaves can differ from the calculated gap.", "without the inhibitor": "By r²SCAN+rVV10, on Ru(0001) the precursor binds by 4.0 eV and stays, and is assumed to be taken up at every collision, which is an upper limit, as any barrier on its way in is left out. On Ru(0001) its bound state already has a bond far longer than in the gas, and so is partly reacted. On SiOCH the precursor is taken up by reacting (O–H* + Ru(C₆H₆)(chd) → O–Ru(C₆H₆)(chd·H)*), at about 10^-10 s⁻¹, or at about 10^-5 s⁻¹ if that product, which can fall back, is used up at once. On SiOCH that reaction may have an easier way than the one that is given, so the rate may be too low. Its calculated uptake is at least tenfold faster on Ru(0001) by all 3 methods."}}, "run_times": {"about": "Measured hours of all the calculations that this pair draws on, most of which other records share. A card is a GPU.", "programs": ["dft", "dft", "PET-MAD-S 1.6.0", "dft-python", "simple-dftd3 1.7"], "r²SCAN+rVV10": {"core_hours": 2571.35, "card_hours": 0.68}, "rev-vdW-DF2": {"core_hours": 276.3}, "optB88-vdW": {"core_hours": 304.91}, "HSE06-D3(BJ)": {"core_hours": 2.7, "card_hours": 0.11}, "ωB97M-V": {"core_hours": 8.9, "card_hours": 0.24}, "searches, and other runs": {"core_hours": 1000.93, "card_hours": 0.31}}}